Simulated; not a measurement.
{"formula": "Ti2PS10", "space_group": "P2_12_12", "property": "spin–orbit splittings at the band edges", "method": {"name": "r²SCAN with spin–orbit coupling", "program": "dft", "known_error": "In our tests on 11 semiconductors with no atom heavier than tellurium, r²SCAN's split-off energies were typically 5% under the measured ones (in Carrier and Wei, arXiv:cond-mat/0403409), while its gaps are usually too narrow, and its spin splittings have had only one test against measurement (Sakano et al., arXiv:1205.3005)."}, "notes": ["The bands, and so the gap, were made self-consistent with spin–orbit coupling, with no atom moved.", "Coordinates of k are in the reciprocal axes of the conventional cell."], "caution": "The crystal's structure or ground state is in some doubt; see the notes after the results.", "values": {"r²SCAN_gap_without_the_coupling_eV": 0.94, "r²SCAN_gap_with_the_coupling_eV": 0.94, "valence_top_at": "near k = (0.46, 0, 0)", "conduction_bottom_at": "zone-boundary point k = (0, 0, 0.5)", "valence_spin_splitting_meV": 1, "conduction_spin_splitting_meV": 0, "conduction_spin_splitting_coefficient_α_eV_Å": "under 0.05"}, "structure": {"cell": {"a": 13.092, "b": 13.19, "c": 7.198}, "sites": [["Ti", "4c", 0.0727, 0.2384, 0.4281], ["Ti", "4c", 0.201, 0.7521, 0.4262], ["P", "4c", 0.0593, 0.6595, 0.1102], ["S", "4c", 0.0603, 0.6212, 0.389], ["S", "4c", 0.0661, 0.8205, 0.6437], ["S", "4c", 0.0686, 0.8828, 0.3829], ["S", "4c", 0.072, 0.5323, 0.9334], ["S", "4c", 0.0688, 0.2605, 0.0719], ["S", "4c", 0.1456, 0.3515, 0.6677], ["S", "4c", 0.1708, 0.1114, 0.5986], ["S", "4c", 0.1925, 0.731, 0.0677], ["S", "4c", 0.1982, 0.3789, 0.405], ["S", "4c", 0.2265, 0.1361, 0.3365]], "relaxed_in": "r²SCAN+rVV10", "starting_structure": "a guess, made by putting other elements into another crystal's structure, and relaxing or resizing it with learned potentials"}, "ground_state": {"method": "r²SCAN+rVV10", "program": "dft", "energy_above_hull_meV_per_atom": 8, "magnetic_order": "none"}, "notes_on_the_results": {"notes": ["Without the coupling, neither edge is a threefold level that lies clear of the other bands, so no split-off energy is given.", "Spins at the valence edge: the band's two branches lie 1.1 meV apart. The edge lies 0.020 Å⁻¹ from the zone-boundary point k = (0.5, 0, 0), where time reversal makes them meet, and under 1 meV higher than the band there. At that point the level is fourfold, or nearly, so no one linear coefficient describes it.", "Spins at the conduction edge: the band's two branches lie within 1 meV of each other. Near the zone-boundary point k = (0, 0, 0.5) they have no splitting that is linear in k, or one with a coefficient under 0.05 eV Å.", "The remaining notes are on the crystal's structure and ground state.", "At its size, the gap in r²SCAN+rVV10 is typically 20 to 40% too narrow, by our tests, and can be under half the real one."]}, "run_times": {"this_property": ["r²SCAN single point (52 atoms, 8 k-points): 27 s on 4 vCPUs (AMD EPYC).", "r²SCAN single point (52 atoms, 32 k-points): 23 s on 16 vCPUs (AMD EPYC).", "r²SCAN single point with band energies, 2 runs (52 atoms, 24 k-points): 44 s (bands at 23 k-points) and 93 s (bands at 54 k-points) on 16 vCPUs (AMD EPYC).", "r²SCAN+SOC single point with band energies (52 atoms, 12 k-points, with a search for the band edges over many further k-points): 10 min on 16 vCPUs (AMD EPYC).", "Together these used 3.5 vCPU-hours."]}}